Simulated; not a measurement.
{"subject": "a clean grain boundary", "material": "Au (fcc)", "boundary": "Σ9 (114)[1-10] symmetric tilt boundary", "method": "Plane-wave PAW DFT in our DFT code, at 0 K, without vibrations or spin–orbit coupling. The cell is a periodic bicrystal of 50 atoms, with two equivalent boundaries about 12 Å apart. r²SCAN relaxed its atoms (to 0.01 eV/Å, from a shaken start in place of the program's test for saddles) and its third vector, with the other two held at r²SCAN's bulk lattice. The boundary's energy is the bicrystal's excess over the perfect crystal, on the same k-points in the plane. The work of separation is the energy to part one boundary into two faces in the same repeat, so it has no plastic work and no larger reconstruction. The faces are as the cut leaves them, and may keep part of the boundary. r²SCAN relaxed the faces on a coarser mesh, and their energy is on the bicrystal's. The values in PBEsol and RPBE are single points on r²SCAN's structures, scaled evenly to each method's own bulk volume. The bicrystal's mesh has 120 k-points, a Gaussian smearing of 0.15 eV is extrapolated to none, and the smooth cutoff's middle is 450 eV in r²SCAN, 450 eV in PBEsol and 450 eV in RPBE. The search for lower electronic states was on for these energies.", "search": "Potentials only proposed the structures. 22,311 trials, many with annealing, varied the grains' slide and the boundary's number of atoms, in repeats of up to 2 coincidence cells. Most ran on the learned potential NEP89, and the learned potential PET-MAD ranked the best. The first two searches, which were independent, ended on the same energy. r²SCAN relaxed 6 candidates, and this is the lowest that ended soundly, or the simplest within 0.003 J/m² plus 0.7% of it. The cut is the weakest that the potential found among 35 flat and wavy ones, with the two weakest compared in r²SCAN.", "lab_check": "This sort missed its lab check, of clean boundaries in metals. The median of three of our higher-energy boundaries stood for a polycrystal. The energies were measured hot, and ours are at 0 K. Works of separation are unchecked.", "our_tests": "These are of samples from all our crystals. Of 62 boundaries searched again, about three times as long and from other seeds, 4 fell by 3 to 5% in energy and no other by over 1%. In 30, grains 1.7 times as thick changed the energy by 1.3% on average (at most 6.5%), and the excess volume by 0.03 Å (10% of its mean). Relaxing 13 again, with no symmetry and the program's own tolerances and test for saddles, left 12 within 0.5%, while one grain of the other transformed. On six, VASP's r²SCAN was within 3% of our DFT code's in the work of separation, and in the energy within 4%, or 0.003 J/m² for a twin of 0.02.", "doubts": ["Some of these results are doubtful; see the notes after them."], "geometry": {"relation": "The upper grain is the lower one turned by 180° about the boundary's normal.", "disorientation_deg": 38.9, "lower_grain's_directions": {"x": "[1-10]", "y": "[22-1]"}, "r²SCAN_lattice_constants_A": [4.124, 4.124, 4.124], "in_series": ["symmetric tilt about [1-10], at 38.9° (the tilt angle, which is 0° on (001))", "the misorientation of the (114) twin, on other planes through [1-10], at 0.0° (the plane's inclination to (114))"]}, "boundary_energy_J_m2": {"r²SCAN": 0.273, "PBEsol": 0.37, "RPBE": 0.23}, "work_of_separation_J_m2": {"r²SCAN": 1.83, "PBEsol": 2.08, "RPBE": 1.08}, "agreement": "The methods agree on the sign of the boundary's energy, and span 51% of r²SCAN's value. The methods agree on the sign of the work of separation, and span 55% of r²SCAN's value.", "r²SCAN_form": {"about": "A bond joins atoms within 3.52 Å. An atom is disturbed if its nearest shells, of twelve or more atoms, lie, as a root mean square, over a tenth of the shortest bond from their places in either grain. A hole's radius is the distance from its middle to the nearest nucleus. Counts are for one boundary.", "excess_volume_A3_per_A2": 0.15, "repeat_in_coincidence_cells": 1, "repeat's_area_A2": 36.1, "the_boundary's_plane_is": "a glide plane", "disturbed_atoms_per_nm2": 44.3, "net_bonds_missing_per_nm2": 5.5, "bonds_cut_in_separation_per_nm2": 44.3, "shortest_distances_A": {"bicrystal": {"Au–Au": 2.76}, "bulk": {"Au–Au": 2.92}}, "roomiest_hole's_radius_A": {"bicrystal": 2.2, "bulk": 2.06}}, "r²SCAN_sites": {"about": "The 11 most disturbed of the boundary's unlike sites, and then the bulk's.", "columns": ["element", "height_over_the_boundary_A", "in_each_repeat", "bonds", "shortest_bond_A", "mean_bond_A", "voronoi_volume_A3", "bader_charge_e"], "rows": [["Au", 0.64, 2, 11, 2.83, 2.89, 17.8, -0.01], ["Au", 0.01, 2, 12, 2.8, 2.93, 17.7, 0.0], ["Au", 1.76, 2, 12, 2.8, 2.91, 17.3, -0.01], ["Au", 2.51, 2, 11, 2.81, 2.88, 17.7, -0.01], ["Au", 3.51, 2, 11, 2.81, 2.88, 17.6, -0.01], ["Au", 1.28, 2, 12, 2.83, 2.94, 17.9, 0.0], ["Au", 2.28, 2, 13, 2.92, 3.02, 19.0, 0.02], ["Au", 4.0, 2, 12, 2.79, 2.95, 17.9, 0.0], ["Au", 3.72, 2, 12, 2.82, 2.92, 17.4, 0.0], ["Au", 4.88, 2, 12, 2.79, 2.94, 17.8, 0.01], ["Au", 4.94, 2, 12, 2.85, 2.91, 17.4, 0.0], ["Au", "bulk", null, 12, 2.92, 2.92, 17.5, 0.0]]}, "r²SCAN_other_forms": [{"repeat_in_coincidence_cells": 1, "boundary_energy_J_m2": 0.286, "excess_volume_A3_per_A2": 0.23}, {"repeat_in_coincidence_cells": 1, "boundary_energy_J_m2": 0.29, "excess_volume_A3_per_A2": 0.23}], "r²SCAN_structure": {"about": "The relaxed bicrystal, in Cartesian Å. One boundary lies at z = 12.30, and the other at about 0.", "cell": [[2.916, 0.0, 0.0], [0.0, 12.373, 0.0], [0.0, 0.0, 24.602]], "atoms": ["Au 2.19 4.42 0.01", "Au 0.73 6.77 0.64", "Au 0.73 2.06 1.28", "Au 2.19 9.00 1.76", "Au 2.19 12.04 2.28", "Au 0.73 4.64 2.51", "Au 0.73 7.27 3.51", "Au 2.19 2.45 3.72", "Au 0.73 10.05 4.00", "Au 0.73 0.33 4.88", "Au 2.19 5.22 4.94", "Au 2.19 7.92 5.90", "Au 0.73 3.09 6.15", "Au 2.19 10.64 6.40", "Au 2.19 0.96 7.36", "Au 0.73 5.86 7.42", "Au 0.73 8.51 8.30", "Au 2.19 3.73 8.58", "Au 0.73 11.29 8.80", "Au 0.73 1.55 9.80", "Au 2.19 6.52 10.02", "Au 2.19 9.56 10.54", "Au 0.73 4.12 11.02", "Au 0.73 11.79 11.66", "Au 2.19 1.76 12.30", "Au 0.73 7.95 12.31", "Au 2.19 5.61 12.95", "Au 2.19 10.31 13.58", "Au 0.73 3.37 14.06", "Au 0.73 0.34 14.58", "Au 2.19 7.74 14.81", "Au 2.19 5.11 15.81", "Au 0.73 9.92 16.02", "Au 2.19 2.32 16.30", "Au 2.19 12.04 17.18", "Au 0.73 7.15 17.24", "Au 0.73 4.45 18.20", "Au 2.19 9.28 18.45", "Au 0.73 1.74 18.70", "Au 0.73 11.41 19.66", "Au 2.19 6.52 19.73", "Au 2.19 3.87 20.60", "Au 0.73 8.64 20.88", "Au 2.19 1.08 21.10", "Au 2.19 10.82 22.10", "Au 0.73 5.85 22.32", "Au 0.73 2.81 22.84", "Au 2.19 8.25 23.32", "Au 2.19 0.58 23.96", "Au 0.73 10.61 24.60"]}, "notes_on_the_results": {"doubts": ["Few or none of the search's random starts led straight to this form, so a lower one may well exist.", "With all its atoms free, the cleaved cell's thin grains or its second boundary changed, and r²SCAN's work of separation was 1.76 J/m². So the half of it around that boundary was held, which can leave the work a few per cent high.", "On the final mesh the cleaved cell has a force of 0.2 eV/Å left, counting its held atoms.", "The grains are distorted even in their middles (an atom's neighbours lie up to 0.23 Å from their places), so the two boundaries interact. ", "Its other forms may differ from it only in their grains' thickness."]}, "run_times": ["search for the boundary's low forms, on the learned potential NEP89 (in LAMMPS) and the learned potential PET-MAD, 5 runs: 1,228 to 1,667 s each on 16 vCPUs (AMD EPYC).", "r²SCAN relaxation of the bulk, in our DFT code (1 atoms): 11 s on 16 vCPUs (AMD EPYC).", "r²SCAN relaxation of one form of the boundary, with single points of it and of the perfect crystal, in our DFT code, 6 runs (50 to 58 atoms): 120 to 194 s each on 16 vCPUs (AMD EPYC).", "search for the boundary's lowest vacancy and self-interstitial, on the search's potentials (150 atoms): 192 s on 16 vCPUs (AMD EPYC).", "r²SCAN relaxation of the boundary's supercell, in our DFT code, 3 runs (148 to 150 atoms): 59 to 219 s each on 16 vCPUs (AMD EPYC).", "search for the weakest cut, on the learned potential PET-MAD, 2 runs (50 atoms): 44 to 73 s each on 16 vCPUs (AMD EPYC).", "r²SCAN relaxation and single point of the cleaved cell, in our DFT code, 4 runs (50 atoms): 355 to 675 s each on 16 vCPUs (AMD EPYC, Intel Xeon).", "r²SCAN single points of the bicrystal and the perfect crystal, in our DFT code, 3 runs (50 to 54 atoms): 949 to 1,175 s each on 16 vCPUs (AMD EPYC).", "PBEsol relaxation of the bulk, in our DFT code (1 atoms): 11 s on 16 vCPUs (AMD EPYC).", "PBEsol single points of the bicrystal and the perfect crystal, in our DFT code (50 atoms): 505 s on 16 vCPUs (AMD EPYC).", "PBEsol single point of the cleaved cell, in our DFT code (50 atoms): 435 s on 16 vCPUs (AMD EPYC).", "RPBE relaxation of the bulk, in our DFT code (1 atoms): 11 s on 16 vCPUs (AMD EPYC).", "RPBE single points of the bicrystal and the perfect crystal, in our DFT code (25 atoms): 319 s on 16 vCPUs (AMD EPYC).", "RPBE single point of the cleaved cell, in our DFT code (50 atoms): 367 s on 16 vCPUs (AMD EPYC)."]}